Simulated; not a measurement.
{"formula": "SmBS3", "space_group": "Pna2_1", "property": "effective masses", "method": {"name": "r²SCAN without spin–orbit coupling or phonons, as the bare bands' conductivity masses, averaged over each edge's carriers at 300 K", "program": "Our DFT code and BoltzTraP2 26.3.1", "known_error": "We have no test with 4f electrons in the core, and in our tests against HSE06 with spin–orbit coupling, r²SCAN's mean masses were 8% off for the electrons of 12 semiconductors and 13% off for the holes of nine, which were mostly too light."}, "notes": ["A carrier's mass is the harmonic mean over directions.", "The distance to the next band is the least at one k-point, among the states within 0.1 eV of the edge.", "Real 4f levels, which are left out, can lie within the gap, and then take the place of a band edge.", "Spin–orbit coupling splits a degenerate valence top, and can make the holes' density-of-states mass lighter.", "Coordinates of k are in the reciprocal axes of the conventional cell.", "The remaining notes are on the crystal's structure and ground state.", "Sm is calculated as trivalent, with its 4f electrons held in the core, so their moment and levels are left out. Its PAW file is pslibrary's, regenerated with an added f projector that was set by agreement with VASP.", "Sm's empty 4f level may really lie below the conduction band, and narrow the gap.", "The gap in r²SCAN is usually too narrow, unless a real 4f level lies inside it."], "structure": {"cell": {"a": 7.389, "b": 6.078, "c": 8.854}, "sites": [["Sm", "4a", 0.1177, 0.0619, 0], ["B", "4a", 0.1435, 0.5998, 0.1697], ["S", "4a", 0.0043, 0.3867, 0.5082], ["S", "4a", 0.1741, 0.8318, 0.2976], ["S", "4a", 0.2061, 0.8655, 0.6988]], "relaxed_in": "r²SCAN", "starting_structure": "a measured one from the Crystallography Open Database"}, "values": {"electron_mass_mₑ": 2.5, "electron_masses_by_direction_mₑ": {"along a": 2.1, "along b": 2.4, "along c": 3.2}, "electron_density_of_states_mass_mₑ": 7.2, "effective_density_of_conduction_states_at_300_K_per_cm3": 4.8e+20, "conduction_bottom_at": "near k = (0.25, 0.25, 0)", "distance_to_the_next_conduction_band_eV": 0.0, "hole_mass_mₑ": 2.3, "hole_masses_by_direction_mₑ": {"along c": 1.2, "along a": 3.4, "along b": 4.7}, "hole_density_of_states_mass_mₑ": 5.1, "effective_density_of_valence_states_at_300_K_per_cm3": 2.9e+20, "valence_top_at": "zone-boundary point k = (0, 0.5, 0.5)", "distance_to_the_next_valence_band_eV": 0.0}, "ground_state": {"method": "r²SCAN", "program": "our DFT code", "energy_above_hull_meV_per_atom": 0, "magnetic_order_without_4f_moments": "none"}, "notes_on_the_results": {"notes": ["Two bands meet at the valence top."]}, "run_times": {"this_property": ["Our DFT code, r²SCAN single point with band energies, 6 runs (20 atoms, 24 k-points): from 11 s (bands at 36 k-points) to 49 s (bands at 320 k-points) on 16 vCPUs (AMD EPYC), summing to 3.4 min.", "Our DFT code, r²SCAN single point with band energies (20 atoms, 24 k-points, bands at 2 k-points): 16 s on 4 vCPUs (AMD EPYC).", "BoltzTraP2, band interpolation and Boltzmann transport (20 atoms, 8 bands, 697 irreducible k-points): 16 s on 4 vCPUs (Intel Xeon).", "Together these used 56 vCPU-minutes."]}}